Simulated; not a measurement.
{"material": "amorphous SiO₂/largely crystalline HfO₂ with an oxide layer of 75% Ge and 25% Sr", "family": "dipole layers between amorphous silica and largely crystalline hafnia", "design": {"dopant": "Ge", "codopant": "Sr", "share": 25}, "added_cations_1e14_per_cm2": {"Ge": 5.44, "Sr": 1.81}, "method": "Learned potentials made this structure. NEP89 quenched the two films, and PET-MAD relaxed them, and then, with every mass set to 25 u, melted the middle of the stack at 5000 K, held it at 3200 K for 4.5 ps, cooled it to 1400 K in 9 ps and then to 100 K, and relaxed it. r²SCAN at 500 eV (PAW, Γ point, dipole correction) then relaxed it for up to 12 steps, towards 0.12 eV/Å. Atoms tagged 0 stayed where the potentials put them, and those tagged 2 moved as one body. The undoped stacks' and crystalline oxides' values were calculated beforehand in the DFT code, with the same PAW files. A threshold shift is the vacuum step of a blank, which is the same stack with a layer of HfO₂, less this stack's.", "check_against_measurements": "This method missed its check: for six elements, differences between mean shifts were 0.32 V off, where 0.25 was allowed and predicting no change gives 0.44. That supports a large change's direction, and not its size. The other quantities are unchecked. No measured shift was compared for Ge. Measured with Sr alone, in other stacks: the most negative of five caps of unknown dose (Kirsch et al., Applied Physics Letters, 2008), whose shifts were 0.25 to 0.6 V in size (Sivasubramani et al., VLSI Symposium 2007).", "limits": "There is no silicon channel, gate metal or fixed charge, and the layer was put at the interface by hand. The potentials have no explicit long-range electrostatics. PET-MAD's energies favour large dipoles more than r²SCAN's do, so it probably exaggerates differences between layers. The slab's free faces can set its gap. The melt's height is fixed by an assumed volume for each oxide, which the added thickness mostly repeats.", "note": "This is one small glass. Its step scatters from glass to glass by 0.6 to 1.2 V, depending on the layer, so only the mean of many is a prediction. A state's shares are as the DFT code divides it among the atoms, and another division would give other shares.", "zero_of_the_shifts": "The blank only adds HfO₂ to HfO₂, which should shift nothing, yet its vacuum step lies 0.26 ± 0.05 V from that of the stack with no layer, for an unknown cause. So the zero of these shifts is unsure by about that much, and those from the blank were mostly more negative than the measured ones.", "threshold_shift_of_all_cells_V": {"mean": -0.5, "standard_error": 0.07, "cells": 128, "mean_from_the_stack_with_no_layer": -0.235}, "r2SCAN": {"vacuum_step_hafnia_less_silica_eV": -1.176, "slab_gap_eV": 3.876, "highest_filled_state_shares": {"O": 0.91, "Si": 0.0, "Hf": 0.07, "Ge": 0.0, "Sr": 0.01}, "lowest_empty_state_shares": {"O": 0.55, "Si": 0.02, "Hf": 0.23, "Ge": 0.18, "Sr": 0.02}, "threshold_shift_V": 0.292, "largest_force_left_eV_per_angstrom": 0.104, "dopants": {"Ge": {"effective_coordination_number": 4.01, "oxygen_bond_angstrom": 1.759, "share_of_its_oxygens_on_Si": 0.18, "share_of_its_oxygens_on_Hf": 0.73}, "Sr": {"effective_coordination_number": 4.62, "oxygen_bond_angstrom": 2.473, "share_of_its_oxygens_on_Si": 0.0, "share_of_its_oxygens_on_Hf": 0.8}}, "Si_O_Si_bridges": 44, "oxygens_on_one_Si": 8, "O_O_bonds": 0}, "structure_from_the_learned_potentials": {"cell_angstrom": [10.5, 10.5, 29.0], "elements": "O Si O O O O Si O O O Si O O Si O O Si Si Si O O Si O O O Si Si O Si O O O Si O O Si Si O O Si O Si O Si O O O O Si Si O O Si O O Si O O Si O O O O O O O Si O O O Si O O O Hf O O O O O Hf O O Hf O O Hf O O O Hf O O O Hf O O O Hf O Hf O O O O O O O O O O O Hf O O Hf Hf Hf O O Hf O O Hf Hf Hf Hf Hf Hf Hf O O O Hf Hf Hf O O O O O O Hf O Ge O Ge Sr O Sr O O Ge O O O O O O O Ge O Ge O Ge O", "tags": "0100100010110011011101001011001101001001100010000001001000010111011011111122122211121122122121122121112221121222221121222221212221111111211112121111111111111111111111", "positions_angstrom": [[7.891, 5.193, 6.382], [9.288, 1.406, 10.648], [6.822, 0.282, 8.112], [1.609, 0.13, 8.063], [2.017, 1.586, 10.311], [0.536, 1.276, 5.941], [8.693, 3.921, 7.047], [8.406, 7.182, 8.084], [4.107, 8.907, 11.912], [0.491, 7.145, 7.976], [8.347, 4.97, 9.986], [7.875, 1.729, 9.918], [2.058, 3.404, 5.433], [9.74, 7.282, 9.022], [9.427, 6.178, 10.148], [6.512, 8.631, 10.184], [4.563, 2.6, 8.321], [2.713, 8.235, 11.383], [1.834, 5.428, 11.423], [6.794, 5.419, 9.876], [5.439, 8.671, 7.816], [10.203, 9.068, 11.366], [3.94, 5.146, 5.294], [1.858, 6.798, 5.703], [1.907, 5.656, 9.796], [4.308, 0.776, 5.992], [5.665, 5.578, 11.02], [1.304, 9.031, 11.732], [6.03, 9.64, 8.966], [7.02, 7.79, 5.91], [5.251, 4.382, 12.05], [4.0, 2.073, 12.275], [7.302, 1.797, 8.378], [10.063, 8.606, 9.834], [4.41, 7.724, 5.548], [0.564, 7.515, 6.38], [5.536, 9.436, 11.301], [9.622, 7.086, 5.752], [4.414, 2.258, 5.244], [3.081, 2.599, 11.024], [9.36, 10.433, 11.302], [1.221, 1.483, 8.865], [6.127, 2.892, 8.419], [3.434, 6.524, 6.03], [6.194, 6.717, 12.116], [3.928, 3.719, 7.366], [5.436, 10.142, 5.635], [4.317, 1.161, 7.584], [8.194, 6.815, 6.503], [3.628, 3.622, 5.778], [8.135, 2.38, 7.094], [2.602, 6.74, 12.062], [0.884, 2.815, 6.362], [3.536, 6.479, 7.64], [10.199, 1.482, 9.319], [1.424, 10.497, 6.441], [8.848, 4.271, 8.607], [2.868, 0.084, 5.704], [5.616, 8.594, 6.199], [9.704, 2.177, 12.002], [0.703, 9.109, 6.122], [6.536, 9.856, 12.505], [2.391, 3.931, 11.648], [5.115, 10.49, 10.082], [10.112, 3.799, 6.273], [4.042, 2.937, 9.789], [3.178, 6.544, 9.217], [1.507, 2.741, 7.878], [4.424, 6.046, 10.126], [9.272, 8.346, 12.513], [5.166, 3.008, 12.97], [2.86, 8.059, 9.76], [0.176, 8.601, 19.311], [4.949, 7.018, 18.38], [10.061, 0.65, 22.227], [8.313, 10.034, 21.94], [6.722, 8.872, 19.68], [6.561, 9.712, 23.752], [8.312, 7.31, 21.748], [8.309, 2.061, 21.74], [8.44, 3.214, 13.055], [5.892, 2.002, 16.868], [2.779, 8.599, 19.669], [4.81, 8.565, 23.329], [9.969, 0.535, 20.052], [6.283, 5.68, 14.976], [1.31, 8.566, 23.333], [1.309, 4.788, 21.942], [6.654, 0.959, 20.143], [4.81, 10.035, 21.937], [8.31, 3.312, 23.326], [3.68, 2.968, 18.485], [8.311, 4.786, 21.94], [1.48, 6.783, 17.607], [6.546, 4.002, 16.078], [3.062, 2.019, 23.696], [3.065, 7.271, 23.705], [9.028, 3.487, 19.638], [6.56, 5.899, 22.231], [10.041, 1.671, 16.25], [8.648, 9.166, 19.259], [7.872, 2.779, 15.178], [4.808, 4.787, 21.941], [6.557, 7.271, 23.7], [6.559, 2.02, 23.694], [0.129, 3.828, 17.506], [0.069, 6.898, 14.849], [4.806, 7.312, 21.745], [3.179, 5.734, 20.022], [4.808, 2.061, 21.74], [10.057, 2.018, 23.699], [1.31, 10.036, 21.94], [3.06, 0.65, 22.225], [1.307, 7.314, 21.75], [8.452, 5.415, 13.479], [8.019, 0.891, 16.168], [8.312, 8.564, 23.331], [1.443, 6.86, 19.45], [3.059, 9.712, 23.753], [1.307, 2.063, 21.743], [4.809, 3.312, 23.326], [10.062, 9.711, 23.756], [10.058, 7.269, 23.708], [1.41, 10.171, 19.675], [10.06, 5.902, 22.234], [3.693, 2.907, 16.354], [1.308, 3.314, 23.328], [6.562, 0.649, 22.225], [3.059, 5.902, 22.233], [4.833, 8.367, 19.764], [8.774, 9.827, 17.402], [3.066, 0.75, 20.225], [7.539, 4.955, 17.483], [8.383, 5.531, 19.25], [4.83, 5.039, 19.016], [4.702, 1.671, 19.574], [6.559, 4.46, 23.754], [6.547, 5.797, 20.081], [8.55, 7.336, 18.394], [1.998, 3.28, 15.541], [10.197, 5.923, 20.09], [10.06, 4.459, 23.756], [10.185, 2.062, 18.372], [3.058, 4.46, 23.756], [0.307, 3.254, 15.863], [6.368, 9.986, 16.092], [7.632, 2.413, 19.795], [6.753, 7.554, 16.76], [6.083, 3.325, 19.543], [0.289, 8.434, 16.545], [4.797, 4.594, 17.013], [7.405, 7.979, 14.341], [7.999, 9.323, 13.322], [3.6, 0.892, 16.102], [4.862, 3.27, 14.583], [8.592, 0.0, 14.432], [0.404, 5.451, 12.187], [4.767, 10.358, 18.473], [8.326, 4.122, 11.317], [10.175, 3.949, 14.365], [10.23, 5.695, 13.765], [6.651, 2.396, 12.855], [5.079, 0.365, 16.807], [1.225, 0.796, 18.12], [7.018, 6.441, 13.612], [8.19, 1.724, 18.15]]}, "structure_after_r2SCAN": {"cell_angstrom": [10.5, 10.5, 29.0], "elements": "O Si O O O O Si O O O Si O O Si O O Si Si Si O O Si O O O Si Si O Si O O O Si O O Si Si O O Si O Si O Si O O O O Si Si O O Si O O Si O O Si O O O O O O O Si O O O Si O O O Hf O O O O O Hf O O Hf O O Hf O O O Hf O O O Hf O O O Hf O Hf O O O O O O O O O O O Hf O O Hf Hf Hf O O Hf O O Hf Hf Hf Hf Hf Hf Hf O O O Hf Hf Hf O O O O O O Hf O Ge O Ge Sr O Sr O O Ge O O O O O O O Ge O Ge O Ge O", "tags": "0100100010110011011101001011001101001001100010000001001000010111011011111122122211121122122121122121112221121222221121222221212221111111211112121111111111111111111111", "positions_angstrom": [[7.891, 5.193, 6.382], [9.304, 1.42, 10.609], [6.822, 0.282, 8.112], [1.609, 0.13, 8.063], [1.983, 1.594, 10.324], [0.536, 1.276, 5.941], [8.693, 3.921, 7.047], [8.406, 7.182, 8.084], [4.111, 8.908, 11.903], [0.491, 7.145, 7.976], [8.316, 5.009, 9.946], [7.876, 1.724, 9.911], [2.058, 3.404, 5.433], [9.74, 7.282, 9.022], [9.417, 6.191, 10.148], [6.529, 8.65, 10.183], [4.563, 2.6, 8.321], [2.723, 8.233, 11.367], [1.832, 5.434, 11.407], [6.776, 5.478, 9.79], [5.439, 8.671, 7.816], [10.224, 9.081, 11.324], [3.94, 5.146, 5.294], [1.858, 6.798, 5.703], [1.879, 5.66, 9.78], [4.308, 0.776, 5.992], [5.658, 5.573, 10.953], [1.317, 9.031, 11.714], [6.03, 9.64, 8.966], [7.02, 7.79, 5.91], [5.281, 4.364, 11.974], [4.005, 2.06, 12.241], [7.302, 1.797, 8.378], [10.073, 8.631, 9.792], [4.41, 7.724, 5.548], [0.564, 7.515, 6.38], [5.531, 9.45, 11.283], [9.622, 7.086, 5.752], [4.414, 2.258, 5.244], [3.064, 2.6, 11.02], [9.406, 10.464, 11.302], [1.221, 1.483, 8.865], [6.127, 2.892, 8.419], [3.434, 6.524, 6.03], [6.139, 6.736, 12.036], [3.928, 3.719, 7.366], [5.436, 10.142, 5.635], [4.317, 1.161, 7.584], [8.194, 6.815, 6.503], [3.628, 3.622, 5.778], [8.135, 2.38, 7.094], [2.616, 6.74, 12.042], [0.884, 2.815, 6.362], [3.536, 6.479, 7.64], [10.185, 1.465, 9.263], [1.424, 10.497, 6.441], [8.848, 4.271, 8.607], [2.868, 0.084, 5.704], [5.616, 8.594, 6.199], [9.742, 2.254, 11.913], [0.703, 9.109, 6.122], [6.534, 9.906, 12.465], [2.395, 3.943, 11.643], [5.087, 10.483, 10.059], [10.112, 3.799, 6.273], [4.014, 2.926, 9.774], [3.154, 6.535, 9.202], [1.507, 2.741, 7.878], [4.39, 6.006, 10.093], [9.259, 8.326, 12.408], [5.211, 2.983, 12.877], [2.866, 8.054, 9.748], [0.235, 8.645, 19.118], [5.026, 7.066, 18.17], [10.14, 0.708, 21.961], [8.393, 10.092, 21.674], [6.789, 8.907, 19.489], [6.641, 9.77, 23.485], [8.392, 7.369, 21.482], [8.388, 2.119, 21.474], [8.445, 3.242, 12.971], [5.865, 2.018, 16.818], [2.839, 8.639, 19.444], [4.89, 8.623, 23.063], [10.052, 0.603, 19.805], [6.263, 5.724, 14.879], [1.389, 8.625, 23.066], [1.389, 4.846, 21.676], [6.743, 1.001, 19.872], [4.89, 10.093, 21.671], [8.389, 3.37, 23.06], [3.681, 2.996, 18.298], [8.391, 4.844, 21.674], [1.592, 6.969, 17.335], [6.58, 4.056, 15.965], [3.141, 2.078, 23.43], [3.145, 7.329, 23.439], [9.113, 3.535, 19.397], [6.64, 5.958, 21.965], [10.098, 1.709, 16.031], [8.717, 9.214, 19.099], [7.852, 2.788, 15.042], [4.888, 4.845, 21.675], [6.637, 7.33, 23.433], [6.639, 2.078, 23.428], [0.318, 3.839, 17.323], [-0.012, 7.008, 14.751], [4.886, 7.37, 21.479], [3.231, 5.793, 19.782], [4.888, 2.119, 21.474], [10.136, 2.076, 23.433], [1.389, 10.094, 21.673], [3.14, 0.708, 21.959], [1.387, 7.372, 21.484], [8.424, 5.454, 13.376], [8.057, 0.916, 15.993], [8.391, 8.622, 23.065], [1.51, 6.924, 19.177], [3.139, 9.771, 23.486], [1.386, 2.121, 21.476], [4.888, 3.37, 23.06], [10.142, 9.769, 23.489], [10.137, 7.327, 23.442], [1.5, 10.2, 19.433], [10.139, 5.96, 21.968], [3.722, 2.939, 16.191], [1.388, 3.372, 23.062], [6.642, 0.707, 21.958], [3.139, 5.96, 21.967], [4.892, 8.444, 19.518], [8.795, 9.869, 17.23], [3.156, 0.787, 19.955], [7.656, 5.017, 17.28], [8.472, 5.58, 19.046], [4.899, 5.111, 18.84], [4.788, 1.704, 19.284], [6.639, 4.518, 23.488], [6.624, 5.846, 19.848], [8.614, 7.395, 18.241], [2.069, 3.281, 15.254], [10.296, 5.957, 19.837], [10.139, 4.517, 23.49], [10.276, 2.085, 18.152], [3.138, 4.518, 23.49], [0.404, 3.27, 15.672], [6.411, 10.061, 15.822], [7.706, 2.473, 19.536], [6.858, 7.644, 16.618], [6.157, 3.382, 19.309], [0.407, 8.665, 16.308], [4.843, 4.615, 16.865], [7.401, 8.006, 14.217], [8.02, 9.341, 13.217], [3.626, 0.927, 15.881], [4.936, 3.278, 14.48], [8.697, 0.003, 14.287], [0.397, 5.494, 12.143], [4.824, 10.324, 18.227], [8.234, 4.145, 11.257], [10.151, 4.034, 14.281], [10.18, 5.775, 13.696], [6.684, 2.36, 12.736], [5.101, 0.381, 16.569], [1.274, 0.76, 17.836], [6.989, 6.468, 13.513], [8.266, 1.81, 17.901]]}, "run_times": ["melt and quench of 2 cells with the learned potential PET-MAD, 64 runs (166 atoms): 2,012 to 7,295 s each on 4 vCPUs (AMD EPYC, Intel Xeon).", "r²SCAN relaxation, 128 runs (166 atoms): 103 to 1,021 s each on 16 vCPUs (AMD EPYC, Intel Xeon).", "HSE06 single point, 4 runs (166 atoms): 735 to 802 s each on 16 vCPUs (AMD EPYC, Intel Xeon)."]}